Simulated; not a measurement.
{"formula": "Mg6Rh2Au", "space_group": "P-3m1", "property": "optical response and colour of a metal", "method": {"name": "r²SCAN", "program": "dft", "known_error": "In our tests on 21 metals, its reflectance near 633 nm missed the measured one by 4 percentage points in the median, but by 19 to 28 in copper, TiN and AuAl₂, and in an earlier test by 38 in VN."}, "notes": ["The spectrum is that of independent particles, without local fields or spin–orbit coupling. The free electrons' damping isn't calculated, but taken as 0.1 eV. The transitions between bands are smeared by 0.1 eV, and their lifetimes, which would smooth peaks and dips, are left out.", "A reflectance is a flat surface's at normal incidence, and the colour is that of its mirror reflection in daylight. They and ε are means over polarisations. The film is free-standing and has that mean ε, and the sunlight is AM1.5G. The sphere is far smaller than the wavelength, and a value for a range is a mean over photon energy. The dip is the lowest clear local minimum from 390 to 750 nm, and its place is only rough.", "The lowest plasmon is taken as the first energy at which ε₁ rises through zero with an ε₂ under 2, or under 5 if that zero is sharp. The strongest peak of energy loss can lie far higher. Over 8 eV ε₁ often grazes zero, so the plasmon can be many eV wide, and another zero could have counted. Its energy hasn't been tested against measurement."], "structure": {"cell": {"a": 4.562, "c": 8.534}, "sites": [["Mg", "2c", 0, 0, 0.3063], ["Mg", "2d", "1/3", "2/3", 0.0971], ["Mg", "2d", "1/3", "2/3", 0.4395], ["Rh", "2d", "1/3", "2/3", 0.7601], ["Au", "1a", 0, 0, 0]], "relaxed_in": "r²SCAN", "starting_structure": "a calculated one from the Alexandria database"}, "values": {"unscreened_plasma_energy_of_free_electrons_eV": 5.28, "least_unscreened_plasma_energy_over_polarisations_eV": 4.97, "polarisation_of_plasmon_and_onset": "none, as they are those of the mean ε", "lowest_plasmon_eV": 12.25, "interband_onset_eV": null, "reflectance_percent": {"450 nm": 56, "550 nm": 54, "633 nm": 53, "650 nm": 54}, "permittivity_at_633_nm": {"ε1": -3.2, "ε2": 14}, "dip_in_reflectance": {"wavelength_nm": 500, "reflectance_percent": 52}, "interband_ε2": {"0.5 eV": 82, "0.75 eV": 52, "1 eV": 25, "1.25 eV": 16, "1.5 eV": 13, "2 eV": 14, "3 eV": 12, "5 eV": 4.4}, "plasmonic_quality_−ε1/ε2_at_633_nm": 0.22, "colour_CIELAB": {"L*": 78, "a*": 1, "b*": -1, "C*": 2}, "sunlight_absorbed_by_an_opaque_piece_percent": 34, "daylight_through_a_10_nm_film_percent": 29, "width_of_hyperbolic_range_eV": 0.0, "absorption_of_a_small_sphere_in_water_um2_per_um3": {"400 to 700 nm": 19, "700 to 1350 nm": 6.2}, "mean_interband_ε2_from_800_to_2500_nm": 34}, "ground_state": {"method": "r²SCAN", "program": "dft", "energy_above_hull_meV_per_atom": 65, "magnetic_order": "none"}, "notes_on_the_results": {"notes": ["The free electrons' plasma energy is 5.28 eV (5.4 across c and 5.0 along c). With the transitions between bands, the lowest plasmon lies at 12.25 eV, where the mean ε₁ rises through zero and ε₂, with the free electrons' part, is 1.1.", "The mean ε₂ of the transitions between bands is already over 1 at 0.3 eV, the lowest energy that is looked at, so no onset is given. A clear window, in which it stays under 1 just above the plasmon, is looked for only where the plasmon lies under 5 eV.", "At 633 nm, depending on the polarisation, it reflects 55% across c and 49% along c, a contrast of 6 points.", "The absorption of a small sphere of it in water has no strong, clear peak between 0.5 and 5 eV, but rises to 106 μm² per μm³ by 5 eV. The sphere's plasmon needs ε₁ near −3.5 and a small ε₂.", "From 2.49 eV to 2.56 eV, ε₁ is negative for one polarisation and positive for another. But to count as hyperbolic it has to be larger in size than ε₂ in both, and no such range is 0.05 eV wide. Within that stretch it comes nearest at 2.52 eV, where ε is −3.7 + 14i across c and 0.13 + 15i along c."]}, "run_times": {"this_property": ["r²SCAN single point with independent-particle optics (9 atoms, 450 k-points, 114 bands, k·p interpolation between the k-points): 2.1 min on 4 vCPUs (Intel Xeon)."]}}